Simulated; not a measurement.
{"what": "Modifying a surface, as before an etch: added O, on bare InP(110)", "coverage": "18 O atoms in the cell, which is 12.2 per nm², or 3 for each (1×1) cell of the unreconstructed face", "series": "The coverage changes, through 1, 3, 6, 12, 18, 24 and 36 in the cell.", "method": "Plane-wave PAW DFT in our DFT code, with a smooth cutoff centred on 570 eV, a Γ-centred 3×3 mesh, a dipole correction, and Gaussian smearing of 0.02 eV, extrapolated to zero. Slabs and gases were relaxed in r²SCAN+rVV10. RPBE, rev-vdW-DF2 and HSE06 are single points on the r²SCAN+rVV10 structures and lattice, and of those only rev-vdW-DF2 has dispersion. The cell keeps the untreated lattice, so a modified layer can be strained. Energies have no zero-point, thermal or spin–orbit terms, and none is a barrier. Each slab's energy had a search for lower electronic states, spin-polarised ones included (a lighter one in HSE06). Each gas is the lowest of a few shapes, in each functional's own lowest spin, which needn't be the measured ground state.", "starting_surface": "In₃₀P₃₀, over 147.0 Å². The slab was cut from the bulk crystal, with 5 atomic layers and a bare, relaxed back. The lowest 2 are held.", "search": "Basin hopping with short anneals, on the learned potentials PET-MAD-XS and PET-MAD-S (1.6), which have no spin, tried 17,909 structures, with the added atoms on the surface, in its bonds and beneath it. From the lowest, 200 more were tried on another learned potential. The lowest structures on like materials and with other added elements were also tried here, first on a learned potential. The surface's own atoms could move, but none was added or lost. A structure didn't count if a molecule had come off, if two like added atoms had bonded, if one lay among the held atoms, or if it stood over 6 Å above the starting top. DFT calculated 18 of them and relaxed 8, with PET-MAD-S choosing the optimiser's steps. The lowest in this cell needn't be the real surface's form, nor one that it can reach.", "known_errors": "This kind's check against measurements passed for structures, and missed for energies and levels. In r²SCAN+rVV10, 25 bond lengths of adatoms on metals, Si and Ge were off by a mean 1.3% (0.03 Å), and the commonest site was right in all 30 layers, though for I on Ni(100) the lowest structure was a rebuilt one, and not the measured overlayer. It overbound H, O, Cl and I on metals by a mean 12% of the bond to the free atom (0.41 eV in 14 cases, against a mark of 8%), and by 28% in the four with a halogen. On those 14, rev-vdW-DF2 erred by 12% and RPBE by 5%. They take the lowest calculated coverage, which can be below the measured one. In r²SCAN+rVV10, eight changes of a work function, ionisation energy or electron affinity were off by a mean 38% (0.51 eV, against a mark of 25%), and 11 of 12 measured signs were right. The largest error was 87% (2.6 eV), for O on diamond, where the search found a rebuilt layer that the real surface needn't have. No binding energy was checked on a semiconductor. Against nine measured enthalpies of reactions among main-group gases, the bare electronic energies were off by a mean 2% (0.16 eV) in r²SCAN+rVV10, 8% in RPBE, 5% in rev-vdW-DF2 and 2% in HSE06. Against four of tungsten's fluorides, which also lack spin–orbit coupling, r²SCAN+rVV10 overbound by a mean 7% (0.9 eV). Removal energies haven't been checked against measurements, and aren't etch rates. They can jump by several eV between coverages, with how well the hole heals. Of about 1,600 whose remaining atoms another calculation also reached, a fifth were over 10% lower with the rest in its lowest known form. RPBE's removal energies can be far below the others'. In one test each on Si, TiN and HfO₂, relaxing the slabs in RPBE at its own volume raised them by 1, 5 and 19% (up to 0.65 eV), which closed under a fifth of that difference. A second search, twice as hard and from another seed, ended over 0.05 eV a cell above or below the first in 3 of 78 plain overlayers, and in 33 of 76 rebuilt layers. Those 33 differed by a median 3% of the mean reaction energy (0.04 eV), and four by over 10%. On the same structures and one k-point, VASP differed from our DFT code by a mean 0.7% in both 173 reaction energies (0.01 eV) and 100 removal energies (0.03 eV). Lower structures can still have been missed. A rebuilt layer's shift of levels depends on the structure that its search ended in, which all the methods share. In 76 such layers a second search moved it by a mean 22% (0.24 eV) in r²SCAN+rVV10, and by up to 2 eV, with a change of sign. It moved 78 plain overlayers' shifts by a mean 4%, and seven of those by 0.05 to 0.5 eV.", "lowest_structure_in_r²SCAN+rVV10": "Back bonds broken in the cell: 17. Added atoms that lie beneath a neighbour: 6. Atoms other than H, N, O, S and halogens that lie over 1.2 Å from the starting places that they best match: 3 In (up to 4.2 Å; 1 lifted by over 1.5 Å, and at most 3.3) and 2 P (up to 3.8 Å). New bonds among the surface's own atoms: 1 In–P and 1 In–In.", "reaction_energies_eV (negative is downhill)": [{"reaction": "1/2 O₂(g) → O(surface)", "mean_from_the_starting_surface": {"r²SCAN+rVV10": -3.13, "RPBE": -2.6, "rev-vdW-DF2": -2.97, "HSE06": -2.95}, "methods_on_its_sign": "they agree", "mean_from_12_to_18_in_the_cell": {"r²SCAN+rVV10": -3.19, "RPBE": -2.52, "rev-vdW-DF2": -2.92, "HSE06": -2.96}}, {"reaction": "O(g) → O(surface)", "mean_from_the_starting_surface": {"r²SCAN+rVV10": -5.96, "RPBE": -5.5, "rev-vdW-DF2": -6.05, "HSE06": -5.66}, "methods_on_its_sign": "they agree"}, {"reaction": "H₂O(g) → O(surface) + H₂(g)", "mean_from_the_starting_surface": {"r²SCAN+rVV10": -0.65, "RPBE": -0.24, "rev-vdW-DF2": -0.55, "HSE06": -0.33}, "methods_on_its_sign": "they agree"}], "taking_off_an_atom": {"about": "The energy to take one atom of the surface into the gas, alone or with ligands from within 5 Å. PET-MAD-S ranked up to 12 unlike atoms that have enough within that reach, mostly with only their own and the nearest others, and DFT relaxed what the easiest of those left behind. That had no further search, so each value is an upper bound on its reaction's energy in this cell. A lone atom was taken from a modified site. Bonds and moves are net changes, since a like atom can drop into the hole. Only these products were tried.", "from_this_surface": [{"leaves_as": "In(g)", "its_unpaired_electrons_in_r²SCAN+rVV10": 1, "energy_eV": {"r²SCAN+rVV10": 4.47, "RPBE": 3.85, "rev-vdW-DF2": 4.32, "HSE06": 4.23}, "methods_on_the_sign": "they agree", "bonds_cut": {"In–O": 1}, "net_bonds_gained_by_the_rest": {"In–O": 1, "In–In": -1}, "atoms_tried": 6, "largest_move_of_the_rest_Å": 2.37}, {"leaves_as": "InO(g)", "its_unpaired_electrons_in_r²SCAN+rVV10": 1, "energy_eV": {"r²SCAN+rVV10": 5.36, "RPBE": 4.25, "rev-vdW-DF2": 4.91, "HSE06": 5.03}, "methods_on_the_sign": "they agree", "bonds_cut": {"In–O": 2}, "net_bonds_gained_by_the_rest": {"In–O": 1}, "its_ligands": "It had 1 of its 1 ligand already.", "atoms_tried": 6, "largest_move_of_the_rest_Å": 1.22}, {"leaves_as": "PO(g)", "its_unpaired_electrons_in_r²SCAN+rVV10": 1, "energy_eV": {"r²SCAN+rVV10": 6.0, "RPBE": 5.53, "rev-vdW-DF2": 6.04, "HSE06": 6.17}, "methods_on_the_sign": "they agree", "bonds_cut": {"P–O": 3}, "net_bonds_gained_by_the_rest": {"In–O": 6}, "its_ligands": "It had 1 of its 1 ligand already.", "atoms_tried": 6, "largest_move_of_the_rest_Å": 3.92}], "from_the_starting_surface": [{"leaves_as": "In(g)", "its_unpaired_electrons_in_r²SCAN+rVV10": 1, "energy_eV": {"r²SCAN+rVV10": 5.54, "RPBE": 4.17, "rev-vdW-DF2": 4.62, "HSE06": 5.3}, "methods_on_the_sign": "they agree", "bonds_cut": {"In–P": 3}, "net_bonds_gained_by_the_rest": {"P–P": 2, "In–P": -2}, "atoms_tried": 2, "largest_move_of_the_rest_Å": 1.55, "with_the_rest_in_its_lowest_known_form": {"about": "Another calculation reached a lower structure of the remaining atoms, by taking InO off the surface with added O (1 in the cell). Getting there from this one may take several hops, which weren't calculated.", "energy_eV": {"r²SCAN+rVV10": 5.02, "RPBE": 3.9, "rev-vdW-DF2": 4.41, "HSE06": 4.75}}}]}, "the_modified_layer": {"about": "All in r²SCAN+rVV10, as means over each group. For the surface's own atoms, two numbers are the values before and after the modification. Bonds are judged by distance. A back bond joins two of the starting surface's atoms, other than H and terminal groups, and counts as broken once it's 25% longer or another atom has gone into it. ICOHP (more negative for a stronger covalent bond, and not a bond energy) and the bond order ICOBI come from our DFT code's own, still provisional projection, and compare only between bonds of the same elements. Bader's charges are left out where their basins are in doubt. Löwdin's depend on the projection, and show only trends.", "added_atoms": [{"atoms": "8 O, bonded to 1 In and 1 P", "height_over_those_Å": 0.67, "Bader_charge_e": -1.5, "Löwdin_charge_e": -0.77, "O–In": {"length_Å": 2.162, "range_Å": [2.1, 2.22], "ICOHP_eV": -3.75, "ICOBI": 0.45}, "O–P": {"length_Å": 1.525, "range_Å": [1.49, 1.58], "ICOHP_eV": -11.81, "ICOBI": 0.98}}, {"atoms": "5 O, bonded to 1 In and 1 P, with at least one of those over 0.6 Å above it", "height_over_those_Å": -0.07, "Bader_charge_e": -1.54, "Löwdin_charge_e": -0.79, "O–In": {"length_Å": 2.17, "range_Å": [2.1, 2.22], "ICOHP_eV": -3.58, "ICOBI": 0.42}, "O–P": {"length_Å": 1.532, "range_Å": [1.51, 1.57], "ICOHP_eV": -11.41, "ICOBI": 0.93}}, {"atoms": "3 O, bonded to 2 P", "height_over_those_Å": 0.56, "Bader_charge_e": -1.6, "Löwdin_charge_e": -0.72, "O–P": {"length_Å": 1.621, "range_Å": [1.58, 1.66], "ICOHP_eV": -9.09, "ICOBI": 0.71}}, {"atoms": "1 O, bonded to 3 In, with at least one of those over 0.6 Å above it", "height_over_those_Å": 0.03, "Bader_charge_e": -1.26, "Löwdin_charge_e": -0.78, "O–In": {"length_Å": 2.123, "range_Å": [2.03, 2.22], "ICOHP_eV": -4.12, "ICOBI": 0.58}}, {"atoms": "1 O, bonded to 1 P", "height_over_those_Å": 1.16, "Bader_charge_e": -1.53, "Löwdin_charge_e": -0.77, "O–P": {"length_Å": 1.483, "ICOHP_eV": -13.04, "ICOBI": 1.12}}], "lowest_and_highest_added_atom_over_the_starting_top_Å": [-1.39, 2.19], "mean_distance_to_the_nearest_like_added_atom_Å": {"O": 2.51}, "the_surface's_atoms": [{"atoms": "5 In, bonded to 1 O of the added atoms", "rise_Å": -0.18, "Bader_charge_e": [0.92, 1.18], "change_of_Löwdin_charge_e": 0.27, "back_bonds_an_atom": {"before": 3.8, "kept": 2.8, "broken": 1.0}, "kept_back_bonds": {"to": "P", "length_Å": [2.556, 2.54], "ICOHP_eV": [-4.41, -4.61], "ICOBI": [0.769, 0.811]}}, {"atoms": "1 lifted In, bonded to 1 O of the added atoms", "rise_Å": 3.34, "Bader_charge_e": [0.87, 0.81], "change_of_Löwdin_charge_e": 0.15, "back_bonds_an_atom": {"before": 3.0, "kept": 0.0, "broken": 3.0}}, {"atoms": "2 In, bonded to 2 O of the added atoms", "rise_Å": 0.29, "Bader_charge_e": [0.87, 1.22], "change_of_Löwdin_charge_e": 0.3, "back_bonds_an_atom": {"before": 3.0, "kept": 1.5, "broken": 1.5, "new": {"In": 0.5}}, "kept_back_bonds": {"to": "P", "length_Å": [2.515, 2.633], "ICOHP_eV": [-4.72, -4.13], "ICOBI": [0.855, 0.756]}}, {"atoms": "2 In, bonded to 3 O of the added atoms", "rise_Å": 0.47, "Bader_charge_e": [0.87, 1.67], "change_of_Löwdin_charge_e": 0.61, "back_bonds_an_atom": {"before": 3.0, "kept": 0.5, "broken": 2.5, "new": {"P": 0.5}}, "kept_back_bonds": {"to": "P", "length_Å": [2.519, 2.423], "ICOHP_eV": [-4.55, -5.59], "ICOBI": [0.799, 0.974]}}, {"atoms": "5 P, bonded to 4 O of the added atoms", "rise_Å": 0.51, "Bader_charge_e": [-0.82, 3.87], "change_of_Löwdin_charge_e": 2.49, "back_bonds_an_atom": {"before": 3.0, "kept": 0.0, "broken": 3.0}}], "broken_back_bonds_in_the_cell": 17}, "levels_eV": {"about": "The edges are the highest filled and lowest empty levels on the mesh, from the vacuum over the top face. The whole slab's are often states of its untreated back, so the upper half's take only levels with a third or more of their weight above about the starting slab's middle, and can jump by 1 eV or more as a level crosses that share. They are a thin slab's, which may be surface states, and aren't the bulk's ionisation energy or electron affinity.", "edges": {"r²SCAN+rVV10": {"before": {"whole_slab": [-5.41, -4.01], "upper_half": [-5.41, -4.01]}, "after": {"whole_slab": [-5.83, -4.36], "upper_half": [-5.96, -4.36]}}, "HSE06": {"before": {"whole_slab": [-5.6, -3.83], "upper_half": [-5.6, -3.83]}, "after": {"whole_slab": [-6.07, -4.2], "upper_half": [-6.2, -4.2]}}}, "rise_of_the_vacuum_level_over_the_held_atoms'_potential": {"r²SCAN+rVV10": 0.36, "RPBE": 0.34, "rev-vdW-DF2": 0.39, "HSE06": 0.41}}, "other_structures": {"others_that_r²SCAN+rVV10_relaxed_to_within_0.01_to_0.2_eV_a_cell": 2}, "structure": {"about": "Relaxed in r²SCAN+rVV10, in Cartesian Å, and without its 31 deepest atoms.", "cell": [[12.486, 0.0, 0.0], [0.0, 11.772, 0.0], [0.0, 0.0, 28.0]], "added": ["O 11.57 1.44 12.97", "O 9.18 1.89 12.42", "O 6.66 2.03 12.02", "O 2.41 6.44 11.82", "O 4.46 0.72 11.77", "O 8.08 4.03 11.64", "O 1.30 11.76 11.61", "O 9.93 6.55 11.57", "O 1.38 8.82 11.56", "O 10.99 8.86 11.39", "O 10.38 11.74 11.30", "O 12.45 6.78 11.21", "O 6.71 11.45 11.18", "O 10.97 2.33 10.63", "O 8.30 1.91 10.12", "O 5.65 1.51 9.74", "O 2.00 7.33 9.62", "O 10.79 7.31 9.39"], "others": ["In 1.31 1.20 13.47", "P 10.65 1.44 11.81", "P 8.07 2.55 11.50", "P 5.81 0.92 11.13", "P 1.46 7.38 11.09", "In 12.44 10.37 10.99", "P 6.13 7.51 10.95", "P 10.99 7.41 10.90", "In 8.12 5.92 10.56", "In 4.03 6.19 10.36", "In 2.83 0.60 10.27", "In 8.57 11.51 10.20", "P 0.20 4.51 8.79", "P 4.01 10.41 8.70", "In 6.05 8.77 8.70", "In 10.62 3.15 8.59", "In 2.03 2.77 8.58", "P 4.09 4.40 8.56", "P 8.41 4.50 8.47", "P 12.47 10.33 8.44", "In 6.28 3.06 8.37", "P 8.30 10.06 8.28", "In 2.06 8.91 8.13", "In 10.52 8.83 7.97", "In 0.07 5.66 6.55", "P 10.39 1.55 6.51", "In 4.15 11.70 6.49", "P 6.20 7.44 6.45", "In 4.18 5.86 6.43"]}, "run_times": ["r²SCAN+rVV10 relaxation of the starting surface in our DFT code, with other functionals' single points (60 atoms): 1,436 s on 16 vCPUs (AMD EPYC 9755).", "r²SCAN+rVV10 relaxations of a gas in our DFT code, with other functionals' single points, 7 runs (1 to 3 atoms): 29 to 1,389 s each on 8 vCPUs (AMD EPYC, Intel Xeon).", "relaxations with the treatment undone, on the learned potential PET-MAD-S (1.6): 32 s on 16 vCPUs (AMD EPYC).", "r²SCAN+rVV10 relaxations of the surfaces that products leave behind, in our DFT code, with other functionals' single points, 2 runs (59 to 76 atoms): 3,367 to 15,593 s each on 16 vCPUs (AMD EPYC).", "HSE06 single points in our DFT code, from r²SCAN+rVV10's states (59 atoms): 3,872 s on 32 vCPUs (AMD EPYC 9755).", "basin hopping on the learned potentials PET-MAD-XS and PET-MAD-S (1.6), 2 runs (78 atoms): 2,157 to 2,841 s each on 16 vCPUs (AMD EPYC).", "random changes to structures, with no calculation: 6 s on 4 vCPUs (AMD EPYC).", "relaxations with a learned potential, and not DFT, 6 runs (78 atoms): 1 to 31 s each on one shared H100.", "r²SCAN+rVV10 relaxations of a coverage's candidates in our DFT code, with other functionals' single points (78 atoms): 4,957 s on 16 vCPUs (Intel Xeon).", "HSE06 single points in our DFT code, from r²SCAN+rVV10's states (78 atoms): 182 s on one H100."]}